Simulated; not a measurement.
{"formula": "ZrTiO4", "space_group": "P2/c", "property": "point defect", "of": {"defect": "interstitial Zr"}, "method": {"name": "HSE06 supercell at one k-point, with the atoms held where r²SCAN left them after a search in PBEsol, and corrected for its size", "program": "VASP 6.6.1, with our DFT code for the band gap and the permittivities, and pydefect 0.10.1 for the correction"}, "notes": ["Charges from +4 to 0 were calculated, in a supercell of 96 atoms whose images lie 10.4 Å apart. There, at one mean-value k-point, away from Γ, VASP relaxed twelve defect structures with PBEsol, and then, with r²SCAN, the best at each charge that the defect held. A relaxation stops, often at its first step in the second functional, once it is predicted to gain under 4 meV more in the first or 8 meV in the second, and that gain is counted. One that runs out of steps may have up to 50 meV left. The size correction (after Kumagai and Oba) uses a static permittivity of 20 to 43 by axis.", "VASP then ran HSE06 on five of the defect's structures and on the perfect cell, with the atoms held. Those are the states that were stable in r²SCAN or might become so, with any other spin that lay lowest in PBEsol but that neither of the two could hold, and the hybrid hasn't tested any other charge. The valence-band top is the perfect cell's highest level, moved by r²SCAN's step from its k-point to the true top, and the gap of 4.7 eV is HSE06's by our DFT code.", "Each charge's spin was chosen at a k-point that splits degenerate levels, and in PBEsol unless another came close there, so a higher one may be the true one. Only its likeliest places were calculated, so a lower one may have been missed. Only the nearest neighbours are listed, so longer bonds may be left out.", "In such a compound of Ti, HSE06's gap may be too wide as well as too narrow, and the levels' depths err with it.", "The remaining notes are on the crystal's structure and ground state.", "In a wide-gap oxide of Ti, V, Nb, Ta, Mo or W, the gap in r²SCAN is typically 0 to 15% below the measured edge of absorption, by our tests."], "caution": "Some of these results are doubtful; see the notes after them.", "values": {"host_band_gap_eV": 4.74, "stable_charges": [4, 2, 1, 0], "further_charges_may_be_stable": true, "transition_levels": [{"charges": "+4/+2", "above_valence_band_eV": 3.4, "below_conduction_band_eV": 1.34}, {"charges": "+2/+1", "above_valence_band_eV": 3.54, "below_conduction_band_eV": 1.21}, {"charges": "+1/0", "above_valence_band_eV": 4.19, "below_conduction_band_eV": 0.55}]}, "structure": {"cell": {"a": 4.901, "b": 5.186, "c": 5.047, "beta": 97.34}, "sites": [["Zr", "2e", 0, 0.237, 0.25], ["Ti", "2f", 0.5, 0.6948, 0.25], ["O", "4g", 0.239, 0.0776, 0.5915], ["O", "4g", 0.2558, 0.4355, 0.9941]], "relaxed_in": "r²SCAN", "starting_structure": "a calculated one from the Alexandria database"}, "ground_state": {"method": "r²SCAN", "program": "our DFT code", "energy_above_hull_meV_per_atom": 5, "magnetic_order": "none"}, "notes_on_the_results": {"notes": ["As the Fermi level rises through the gap, the defect's charge goes from +4 to +2, then +1, then 0. (+4/+2) lies 3.40 eV above the valence-band top and 1.34 eV below the conduction-band bottom. It takes more than one electron at once (negative U), and there the charge +3 lies 0.29 eV higher. (+2/+1) lies 3.54 eV above the valence-band top and 1.21 eV below the conduction-band bottom. (+1/0) lies 4.19 eV above the valence-band top and 0.55 eV below the conduction-band bottom. No negative state was found to be stable in the gap.", "Counting from the valence-band top, the study from r²SCAN's energies, in the same gap, has (+4/+2) at 3.15 eV; (+2/+1) at 3.55 eV; (+1/0) at 3.92 eV.", "At a charge of +4, it has 6 O at 1.95 to 2.11 Å. At a charge of +2, it has 8 O at 2.14 to 2.37 Å. At a charge of +1, with one unpaired electron and 60% of the atoms' spin on one Ti, it has 8 O at 2.14 to 2.37 Å. At a charge of 0, it has 8 O at 2.18 to 2.41 Å and 1 Ti at 2.64 Å.", "Where Zr has a partly filled d or f shell, its levels are less sure, since its structures and spins come from semilocal functionals, and a hybrid too can misplace such a shell. No run was made at a negative charge, since the search stops where PBEsol shows no level of the defect's own for more electrons, so such a state isn't ruled out."], "on_the_method": {"known_error": "This sort of defect wasn't checked systematically, but donors' levels deeper than 0.1 eV were 0.3 eV from measured ones on average, and anion vacancies' 0.5 eV."}}, "run_times": {"this_property": ["Our DFT code, r²SCAN single point (12 atoms, 90 k-points): 8 s on 4 vCPUs (AMD EPYC).", "Our DFT code, HSE06 single point with band energies (12 atoms, 40 k-points, bands at 6 k-points): 50 s on 16 vCPUs (AMD EPYC).", "Our DFT code, r²SCAN single point with band energies (12 atoms, 160 k-points, bands at 4 k-points): 12 s on 4 vCPUs (AMD EPYC).", "Our DFT code, r²SCAN DFPT Γ-point phonons, permittivity and Born charges with their ground state (12 atoms, 90 k-points, further k-points of its own for the field's response): 20 s on 16 vCPUs (AMD EPYC).", "pydefect, finite-size charge corrections, 18 runs: 2 to 4 s each on 4 vCPUs, summing to 52 s.", "Its runs, timed or not, include those on the perfect crystal, and the semilocal search for the defect's structures."]}}